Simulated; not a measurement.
{"fragment": "MoOBr2", "formula": "MoOBr2", "covered_by": "O*, 9 in the cell, or 8.0 a nm²", "face": "Mo(110)", "about": "Part of a network of reactions for the thermal atomic layer deposition of Mo on itself. The slab was cut from the crystal at rev-vdW-DF2's lattice (a = 3.149 Å), and is 6.7 Å thick, with its lowest 50% of atoms held. In rev-vdW-DF2's tests of this slab with Cl, CO and an adatom, a finer k-mesh than the energies' moved an energy of adsorption by up to 0.03 eV (1.5%), a wider cell (where the site was the same) by 0.02 eV (0.8%), and more held layers by 0.02 eV (0.9%), where the percentages are of those energies' mean size. ", "method": "Plane-wave PAW DFT in our DFT code. rev-vdW-DF2 made the structures and vibrations, from starts that learned potentials proposed, and r²SCAN+rVV10, optB88-vdW and RPBE are single points on those structures. optB88-vdW is close kin to rev-vdW-DF2, so their agreement shows little. RPBE has no dispersion, so it binds large fragments too weakly, to the slab and to each other. A star marks what is adsorbed. Energies are electronic, with no zero-point energy unless they say so. PET-MAD ran with D3 dispersion. The slab is Mo64, with its lowest 32 atoms held, in a cell of 1.12 nm² by 22.5 Å, with a dipole correction. Its k-mesh is 2×2 shifted for structures and 3×3 for energies, which are extrapolated from a Gaussian smearing of 0.2 eV. Each energy had a search for lower electronic states. rev-vdW-DF2's also tested for a magnet, and the other methods have spin only where it found one. In a bond or a structure the slab's atoms are marked (s) and the layer's (l), and z is from the slab's highest atom under the layer alone. Atoms count as bonded within 1.22 times the sum of their covalent radii plus 0.1 Å, and hollows of different stacking aren't told apart. Wavenumbers are with the slab held still, so by the reduced mass the stretch of a bond to one of its atoms is too low, by up to about half where that atom is much the lighter. The layer is held still too, so the stretch of a heavy atom's bond to one of its light atoms can be several times too low. The layer's copies are spectators, and whatever the equation names is added to them. Every structure has that same count, which stay whole on the slab but are arranged anew, and its energy is taken against the layer alone, as its own search arranged it, which needn't be the lowest way. What is added can squeeze the spectators into the rest of a small cell, which can cost more than on a wide face at this coverage. Only a metal atom that is added, bare or in a complex, may bond to spectators, and not if one of its ligands is their like. Any other bond to one counts as another species, and so as another step. Whether such a layer would form, or last at a process's temperature, isn't tested here.", "the_layer_alone_in_rev-vdW-DF2": {"copies_by_their_bonds": {"O to 3 Mo": 9}}, "known_errors": ["Against 9 binding energies of H, O and small molecules on Ru, Rh and Ir, derived from measurements, the mean absolute error was 0.33 eV (29% of the mean size) in rev-vdW-DF2, 0.49 (43%) in r²SCAN+rVV10, 0.33 (29%) in optB88-vdW and 0.29 (25%) in RPBE. In rev-vdW-DF2, all of them were too strong. RPBE's error is mostly that of NH₃ and two alkanes, which it binds too weakly or not at all. In rev-vdW-DF2, 7 differences between them of over 0.2 eV (0.61 on average) were 25% off, and 100% had the right sign. So rev-vdW-DF2 missed our pass mark (0.2 eV and 25%, with differences under 50% off and 85% right in sign). Trends between faces are barely tested. No measured case had a halogen, a precursor or a large ligand, or was on Mo or a compound.", "In all 26 whole reactions that were checked against tabulated enthalpies (of metal halides, carbonyls and RuO₄), all four methods put the way from the gaseous precursor to the film too far uphill, by a mean 1.6 to 1.9 eV a molecule (47% to 57% of the mean size). Their spread doesn't show this error, and how it's shared among the steps is unknown.", "That check is of clean faces. Among spectators only two values were checked, water's binding among O on Ru and CO's barrier to burning among O on Rh (with 0.44 of a layer, against the measured 0.5), and the mean absolute error was 0.18 eV (20% of the mean size) in rev-vdW-DF2, 0.33 (37%) in r²SCAN+rVV10, 0.18 (21%) in optB88-vdW and 0.27 (30%) in RPBE. These are too few for a pass.", "A lower arrangement may exist. A fragment that is no step's reactant has seldom had such a start.", "Of 161 random states and tops on covered faces, a search twice as long from another seed found one lower by over 0.1 eV for 29 (18%), by 1.12 eV at most, and only a higher one for 25. It found one for 1 of the 2 that had none.", "In 14 random cases with no spin in the narrower cells, VASP's r²SCAN+rVV10 gave the saddles' heights over their two ends within 0.008 eV of this program's on average (1.0% of their mean size), and 0.04 eV at worst."], "search": "The learned potential PET-MAD relaxed 72 starts, and then 32 changes to the lowest. Some were set aside, as it bonded to a spectator (35 starts); it broke up (3 starts). Another learned potential relaxed the lowest again. DFT relaxed 5 of the proposed structures.", "reaction": "MoOBr2(g) → MoOBr2*", "its_energy_eV": {"covered": {"rev-vdW-DF2": -3.97, "r²SCAN+rVV10": -4.08, "optB88-vdW": -3.79, "RPBE": -1.99, "range": "2.09 eV, 60% of their mean size (0.29 eV without RPBE)", "signs": "agree"}, "clean": {"rev-vdW-DF2": -5.26, "r²SCAN+rVV10": -5.54, "optB88-vdW": -5.15, "RPBE": -3.31}}, "rise_from_the_clean_face_eV": {"rev-vdW-DF2": 1.29, "r²SCAN+rVV10": 1.45, "optB88-vdW": 1.36, "RPBE": 1.32, "range": "0.16 eV, 12% of their mean size (0.16 eV without RPBE)", "signs": "agree"}, "in_rev-vdW-DF2": {"bonded": "Mo to 4 Mo; Br to 1 Mo; Br to 3 Mo; O to 1 Mo", "bonded_on_the_clean_face": "Mo to 4 Mo; Br to 3 Mo (×2); O to 3 Mo", "bonds_to_the_slab_Å": {"Mo1–Mo(s)": [2.55, 2.64, 2.64, 3.34], "Br2–Mo(s)": [2.72], "Br3–Mo(s)": [2.75, 2.8, 3.04], "O4–Mo(s)": [2.02]}, "own_bonds_Å": {"Mo1–Br2": 2.56, "Mo1–Br3": 2.78, "Mo1–O4": 1.82}, "bader_charge_e": -0.94, "bader_charges_e": {"Mo1": 0.87, "Br2": -0.42, "Br3": -0.47, "O4": -0.92}, "work_function_eV": {"the_layer_alone": 5.43, "with_it": 5.3}, "wavenumbers_cm-1": "54 60 68 85 104 107 144 165 205 212 405 710", "to_the_nearest_spectators_Å": ["O4–O(l) 2.89", "Br3–O(l) 3.34", "Br2–O(l) 3.52"], "structure_Å": "Mo1 0.00 0.00 1.81; Br2 -2.07 1.40 2.40; Br3 -1.61 -2.24 2.11; O4 1.50 1.04 1.93; Mo(s) -0.38 -1.48 -0.23; Mo(s) -1.29 1.13 -0.20; Mo(s) 2.32 -1.48 -0.07; Mo(s) 1.45 1.12 -0.09; Mo(s) -2.18 -4.10 -0.22; Mo(s) -3.05 -1.60 -0.20; O(l) 3.74 -0.56 1.05; O(l) -4.34 -0.66 1.01; O(l) -5.27 1.93 1.03"}, "doubts": ["Some of these results are doubtful; see the notes after them."], "notes_on_the_results": {"doubts": ["In rev-vdW-DF2 3 of 7 starts of MoOBr2* on the clean face didn't stay as they were. The lowest of those became MoOBr* + Br*, 0.75 eV below the given state, which may be short-lived."]}, "run_times": ["a search for a fragment's layers with the learned potential PET-MAD (89 atoms): 1,288 s on 16 vCPUs (AMD EPYC).", "anneals by molecular dynamics, and relaxations with a learned potential, and not DFT (73 atoms): 126 s on one shared H100.", "relaxations with a learned potential, and not DFT, 2 runs (73 to 77 atoms): 1 to 2 s each on one shared H100.", "rev-vdW-DF2 relaxation of a slab in our DFT code, 9 runs (73 to 77 atoms): 36 to 776 s each on 16 vCPUs (AMD EPYC, Intel Xeon).", "rev-vdW-DF2 single point on a slab in our DFT code, with a search for lower electronic states, 4 runs (73 to 77 atoms): 18 to 365 s each on 16 vCPUs (AMD EPYC).", "a search for a fragment's poses with the learned potential PET-MAD (68 atoms): 330 s on 16 vCPUs (AMD EPYC).", "a search for a fragment's poses among spectators with the learned potential PET-MAD (77 atoms): 224 s on 16 vCPUs (Intel Xeon).", "r²SCAN+rVV10 single point on a slab in our DFT code, with a search for lower electronic states, 2 runs (73 to 77 atoms): 95 to 296 s each on 16 vCPUs (AMD EPYC, Intel Xeon).", "optB88-vdW single point on a slab in our DFT code, with a search for lower electronic states, 2 runs (73 to 77 atoms): 36 to 41 s each on 16 vCPUs (AMD EPYC).", "RPBE single point on a slab in our DFT code, with a search for lower electronic states, 2 runs (73 to 77 atoms): 32 to 58 s each on 16 vCPUs (AMD EPYC, Intel Xeon).", "rev-vdW-DF2 force constants of an adsorbate by finite differences in our DFT code (77 atoms): 367 s on 16 vCPUs (AMD EPYC)."]}